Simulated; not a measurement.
{"formula": "Rb2CrNpSe4", "space_group": "P2/m", "property": "band gap", "method": {"name": "HSE06, without phonons or spin–orbit coupling", "program": "dft", "known_error": "We have no test on such magnets, and in our tests on four magnetic dioxides of actinides HSE06 missed the measured gap by 0.3 eV on average."}, "notes": ["The least direct gap is taken within one spin.", "HSE06's band edges were sought on its k-mesh, at points where the ground state's bands lie at or near their edges, and where its own levels pointed to a narrower gap. So a place that symmetry doesn't fix is usually taken from those bands, and is only rough.", "HSE06 can open a false gap in a magnetic chalcogenide, pnictide or intermetallic compound of V, Cr, Fe, Co or Ni that is really a metal, or make a real gap far too wide: in one of our tests three times the measured one.", "HSE06 with spin–orbit coupling isn't set up here for magnets.", "Spin–orbit coupling, which is left out, splits a partly filled f shell, and may change this gap markedly.", "Coordinates of k are in the reciprocal axes of the conventional cell.", "The remaining notes are on the crystal's structure and ground state.", "A partly filled 5f shell has several states in r²SCAN, and a calculation can end in one that is up to 0.1 eV per atom above the lowest, with another gap and another ranking of the magnetic orders.", "The ground state's moments on neptunium are the spins alone, without the orbital moments that spin–orbit coupling brings. The real moments on neptunium, and their order, may be quite different, or they may vanish.", "r²SCAN puts the filled 5f levels of neptunium too high and the empty ones too low, which can close a gap, and then makes its magnetic order unreliable.", "The ground state's two gaps alone don't show whether spin–orbit coupling has inverted the bands.", "Without a U, r²SCAN+rVV10 can turn an insulating sulfide or selenide with moments into a metal, as r²SCAN did GaV₄S₈ in our tests, though most such metals had no gap in HSE06 either.", "r²SCAN+rVV10 can give a metal moments that are too large, or that the real one lacks, and can choose the wrong order."], "caution": "Some of these results are doubtful; see the notes after them.", "structure": {"cell": {"a": 7.036, "b": 4.096, "c": 8.227, "beta": 107.05}, "sites": [["Rb", "1a", 0, 0, 0], ["Rb", "1e", 0.5, 0.5, 0], ["Cr", "1f", 0, 0.5, 0.5], ["Np", "1g", 0.5, 0, 0.5], ["Se", "2m", 0.2037, 0, 0.6832], ["Se", "2n", 0.2439, 0.5, 0.3061]], "relaxed_in": "r²SCAN+rVV10", "starting_structure": "a calculated one from the Alexandria database"}, "values": {"band_gap_eV": 0.38, "gap_type": "indirect", "valence_top_at": "zone-boundary point k = (0.5, 0, −0.5)", "conduction_bottom_at": "near k = (0.29, 0.26, 0.23)", "least_direct_gap_eV": 0.42, "least_direct_gap_at": "zone-boundary point k = (0.5, 0, −0.5)", "band_gap_with_spin_orbit_eV": null}, "ground_state": {"method": "r²SCAN+rVV10", "program": "dft", "energy_above_hull_meV_per_atom": 72, "band_gap_eV": 0.0, "band_gap_with_spin_orbit_eV": 0.11, "magnetic_order": "ferromagnetic", "kind_of_order_is_decided_in_this_method": false}, "notes_on_the_results": {"notes": ["Both edges belong to the majority spin.", "HSE06's state is the lower of two that were found with the d or f orbitals filled differently, by 8 meV per atom.", "The remaining notes are on the crystal's structure and ground state.", "The magnetic order is undecided, since the states that were compared may fill their orbitals differently."]}, "run_times": {"this_property": ["HSE06 single point with band energies, 4 runs (8 atoms, 72 k-points, spin-polarised): from 5.8 min to 18 min (both of those: bands at 11 k-points) on 16 vCPUs, summing to 44 min.", "PBEsol+U single point, 8 runs (8 atoms, 12 k-points, spin-polarised): 15 s to 1.8 min each on 4 vCPUs (Intel Xeon), summing to 4.8 min.", "PBEsol+U search for the lowest filling of the orbitals (8 atoms, 12 k-points, spin-polarised, light settings): 2.1 min on 4 vCPUs (Intel Xeon).", "HSE06 single point with band energies, with its SCF unconverged, 2 runs (8 atoms, 72 k-points, bands at 11 k-points, spin-polarised): 55 s to 9.1 min each on 16 vCPUs.", "Together these used 15 vCPU-hours."]}}